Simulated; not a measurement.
{"material": "amorphous SiO₂/largely crystalline HfO₂ with an oxide layer of 75% Th and 25% Mg", "family": "dipole layers between amorphous silica and largely crystalline hafnia", "design": {"dopant": "Th", "codopant": "Mg", "share": 25}, "added_cations_1e14_per_cm2": {"Mg": 1.81, "Th": 5.44}, "method": "Learned potentials made this structure. NEP89 quenched the two films, and PET-MAD relaxed them, and then, with every mass set to 25 u, melted the middle of the stack at 5000 K, held it at 3200 K for 4.5 ps, cooled it to 1400 K in 9 ps and then to 100 K, and relaxed it. r²SCAN at 500 eV (PAW, Γ point, dipole correction) then relaxed it for up to 12 steps, towards 0.12 eV/Å. Atoms tagged 0 stayed where the potentials put them, and those tagged 2 moved as one body. The undoped stacks' and crystalline oxides' values were calculated beforehand in the DFT code, with the same PAW files. A threshold shift is the vacuum step of a blank, which is the same stack with a layer of HfO₂, less this stack's.", "check_against_measurements": "This method missed its check: for six elements, differences between mean shifts were 0.32 V off, where 0.25 was allowed and predicting no change gives 0.44. That supports a large change's direction, and not its size. The other quantities are unchecked. No measured shift was compared for Th.", "limits": "There is no silicon channel, gate metal or fixed charge, and the layer was put at the interface by hand. The potentials have no explicit long-range electrostatics. PET-MAD's energies favour large dipoles more than r²SCAN's do, so it probably exaggerates differences between layers. The slab's free faces can set its gap. The melt's height is fixed by an assumed volume for each oxide, which the added thickness mostly repeats.", "note": "This is one small glass. Its step scatters from glass to glass by 0.6 to 1.2 V, depending on the layer, so only the mean of many is a prediction. A state's shares are as the DFT code divides it among the atoms, and another division would give other shares.", "zero_of_the_shifts": "The blank only adds HfO₂ to HfO₂, which should shift nothing, yet its vacuum step lies 0.26 ± 0.05 V from that of the stack with no layer, for an unknown cause. So the zero of these shifts is unsure by about that much, and those from the blank were mostly more negative than the measured ones.", "threshold_shift_of_all_cells_V": {"mean": -0.426, "standard_error": 0.066, "cells": 126, "mean_from_the_stack_with_no_layer": -0.151}, "r2SCAN": {"vacuum_step_hafnia_less_silica_eV": -0.729, "slab_gap_eV": 4.273, "highest_filled_state_shares": {"O": 0.95, "Si": 0.0, "Hf": 0.05, "Mg": 0.0, "Th": 0.01}, "lowest_empty_state_shares": {"O": 0.48, "Si": 0.01, "Hf": 0.41, "Mg": 0.02, "Th": 0.08}, "threshold_shift_V": -0.973, "largest_force_left_eV_per_angstrom": 0.104, "dopants": {"Mg": {"effective_coordination_number": 4.04, "oxygen_bond_angstrom": 1.998, "share_of_its_oxygens_on_Si": 0.12, "share_of_its_oxygens_on_Hf": 0.75}, "Th": {"effective_coordination_number": 6.5, "oxygen_bond_angstrom": 2.391, "share_of_its_oxygens_on_Si": 0.36, "share_of_its_oxygens_on_Hf": 0.57}}, "Si_O_Si_bridges": 44, "oxygens_on_one_Si": 8, "O_O_bonds": 0}, "structure_from_the_learned_potentials": {"cell_angstrom": [10.5, 10.5, 29.0], "elements": "O O O O O Si Si Si Si O Si Si O O O O O O O O Si Si O O Si Si O O O O Si O O Si Si O O Si O O Si Si Si Si O Si O O O O O O Si Si O O O Si O O O O O Si O O O O O Si O O Hf O Hf Hf Hf Hf O O O O O O O O O O O Hf O O O O O O O O O O O O O O Hf Hf Hf O O O O O Hf Hf Hf O O O O O Hf Hf Hf Hf Hf Hf O Hf O Hf Hf O O O O O Hf Hf O O Hf O O O O O O O Mg O O O O Mg O O Th Th O Th O Th O Th O Th", "tags": "0110100111100100111001010110001111000011111110111000011100000000001110012211112111212112212221211212122112122121212112121221222211221111212221121111111111111111111111", "positions_angstrom": [[1.5, 6.109, 8.514], [0.512, 1.287, 11.867], [2.481, 10.462, 12.984], [9.453, 1.032, 5.188], [0.116, 7.347, 12.663], [4.208, 8.184, 6.193], [9.647, 2.476, 5.982], [0.267, 8.272, 11.36], [3.108, 9.318, 11.907], [4.19, 9.961, 10.922], [8.119, 4.58, 9.394], [3.072, 6.487, 8.381], [7.533, 4.379, 7.884], [9.692, 4.064, 13.986], [8.498, 3.562, 5.569], [2.8, 2.696, 7.507], [2.335, 1.927, 9.758], [1.258, 4.01, 11.317], [3.663, 8.402, 13.073], [9.347, 2.106, 7.546], [7.524, 4.675, 6.298], [1.83, 1.463, 12.811], [7.769, 8.031, 7.626], [3.788, 4.21, 10.53], [6.704, 9.218, 7.656], [10.477, 6.502, 8.779], [7.648, 7.477, 12.502], [3.265, 4.152, 5.422], [8.193, 6.123, 5.913], [9.105, 8.671, 5.386], [2.547, 3.175, 10.832], [6.222, 2.756, 12.21], [9.413, 0.574, 9.673], [6.178, 3.699, 13.523], [9.963, 10.041, 5.699], [0.976, 9.902, 5.18], [5.645, 8.907, 6.471], [2.952, 1.328, 8.371], [6.358, 0.947, 10.396], [3.018, 2.294, 12.128], [6.973, 6.152, 11.926], [3.91, 5.731, 11.138], [9.684, 0.581, 11.268], [7.217, 2.077, 11.155], [10.312, 7.547, 10.006], [2.338, 2.895, 5.95], [8.413, 1.304, 11.96], [3.631, 6.72, 9.889], [7.441, 5.632, 10.446], [3.351, 7.867, 7.546], [0.69, 3.065, 5.818], [9.98, 10.101, 7.321], [4.397, 5.188, 6.061], [5.238, 10.463, 9.795], [5.932, 9.183, 9.096], [5.328, 6.216, 11.815], [5.934, 4.643, 5.858], [2.359, 10.478, 5.795], [3.961, 5.355, 7.629], [3.424, 9.337, 5.373], [2.252, 0.192, 7.427], [2.692, 1.472, 5.2], [4.458, 0.77, 8.635], [8.807, 7.499, 6.519], [10.143, 7.243, 7.383], [4.354, 6.725, 5.446], [1.787, 8.818, 11.111], [9.62, 5.169, 9.134], [7.927, 3.131, 10.133], [9.003, 0.622, 8.103], [7.481, 0.161, 7.673], [2.94, 5.924, 12.412], [4.021, 4.807, 23.392], [5.172, 3.056, 23.816], [0.387, 8.314, 19.697], [2.454, 9.341, 14.843], [0.283, 3.067, 18.132], [8.572, 1.206, 19.689], [10.421, 3.066, 23.82], [1.47, 10.059, 20.136], [7.389, 1.02, 18.076], [1.438, 3.066, 20.074], [2.729, 3.064, 23.767], [6.956, 3.04, 14.775], [5.492, 4.808, 22.002], [6.161, 8.27, 18.15], [9.873, 5.058, 17.869], [5.491, 8.309, 22.0], [10.418, 10.065, 23.815], [5.478, 6.277, 18.121], [7.976, 10.063, 23.766], [8.018, 8.313, 21.808], [5.492, 1.311, 21.998], [3.552, 7.425, 17.858], [2.727, 10.061, 23.763], [6.851, 6.542, 20.131], [4.754, 5.387, 16.448], [2.771, 1.316, 21.808], [1.574, 2.03, 14.28], [2.769, 8.315, 21.803], [7.842, 10.355, 15.166], [5.169, 10.06, 23.813], [5.166, 6.558, 23.815], [3.967, 2.817, 19.536], [5.567, 1.705, 18.958], [1.357, 10.066, 22.29], [2.551, 1.264, 19.609], [8.02, 4.812, 21.811], [10.417, 6.562, 23.816], [0.671, 8.424, 17.777], [7.975, 6.566, 23.766], [10.183, 1.14, 18.341], [6.61, 3.06, 22.291], [7.283, 1.498, 16.11], [1.36, 3.066, 22.292], [9.242, 3.21, 19.571], [4.542, 8.693, 15.524], [8.021, 1.315, 21.81], [6.786, 10.251, 20.196], [7.979, 3.063, 23.767], [2.82, 4.75, 19.78], [4.019, 8.309, 23.389], [9.27, 8.313, 23.394], [7.586, 8.432, 19.694], [6.606, 6.56, 22.291], [9.273, 4.812, 23.395], [2.725, 6.565, 23.759], [4.025, 1.309, 23.391], [1.475, 6.495, 20.062], [8.433, 5.13, 19.506], [6.608, 10.061, 22.29], [0.241, 8.315, 22.004], [4.192, 0.174, 18.977], [2.054, 1.865, 17.75], [9.238, 7.056, 19.535], [5.333, 2.051, 16.927], [9.273, 1.315, 23.395], [4.307, 9.128, 17.448], [0.243, 1.318, 22.004], [2.77, 4.81, 21.806], [1.355, 6.564, 22.287], [9.255, 9.639, 19.701], [2.306, 4.6, 17.871], [0.241, 4.814, 22.002], [7.106, 5.021, 13.141], [2.224, 7.432, 15.083], [8.922, 2.593, 16.379], [0.465, 9.684, 15.15], [0.735, 10.352, 17.13], [2.684, 10.101, 16.654], [2.431, 5.055, 14.987], [4.713, 4.127, 14.0], [9.775, 9.528, 11.756], [10.324, 2.518, 14.976], [7.508, 6.985, 15.341], [0.827, 3.562, 16.236], [3.186, 3.292, 16.126], [8.789, 8.416, 14.341], [6.794, 2.753, 20.118], [8.437, 4.972, 15.78], [10.128, 6.478, 15.258], [0.861, 5.245, 13.249], [7.218, 5.148, 17.911], [4.301, 6.492, 14.442], [4.541, 5.502, 19.574], [1.264, 6.39, 16.88]]}, "structure_after_r2SCAN": {"cell_angstrom": [10.5, 10.5, 29.0], "elements": "O O O O O Si Si Si Si O Si Si O O O O O O O O Si Si O O Si Si O O O O Si O O Si Si O O Si O O Si Si Si Si O Si O O O O O O Si Si O O O Si O O O O O Si O O O O O Si O O Hf O Hf Hf Hf Hf O O O O O O O O O O O Hf O O O O O O O O O O O O O O Hf Hf Hf O O O O O Hf Hf Hf O O O O O Hf Hf Hf Hf Hf Hf O Hf O Hf Hf O O O O O Hf Hf O O Hf O O O O O O O Mg O O O O Mg O O Th Th O Th O Th O Th O Th", "tags": "0110100111100100111001010110001111000011111110111000011100000000001110012211112111212112212221211212122112122121212112121221222211221111212221121111111111111111111111", "positions_angstrom": [[1.5, 6.109, 8.514], [0.466, 1.121, 11.909], [2.509, 10.253, 12.889], [9.453, 1.032, 5.188], [0.096, 7.186, 12.583], [4.208, 8.184, 6.193], [9.647, 2.476, 5.982], [0.205, 8.142, 11.304], [3.073, 9.11, 11.786], [4.136, 9.839, 10.842], [8.181, 4.434, 9.372], [3.072, 6.487, 8.381], [7.533, 4.379, 7.884], [9.628, 3.735, 13.771], [8.498, 3.562, 5.569], [2.8, 2.696, 7.507], [2.255, 1.793, 9.748], [1.111, 3.91, 11.145], [3.597, 8.121, 12.897], [9.347, 2.106, 7.546], [7.524, 4.675, 6.298], [1.815, 1.228, 12.799], [7.769, 8.031, 7.626], [3.687, 4.047, 10.409], [6.704, 9.218, 7.656], [10.458, 6.433, 8.745], [7.59, 7.241, 12.498], [3.265, 4.152, 5.422], [8.193, 6.123, 5.913], [9.105, 8.671, 5.386], [2.417, 3.068, 10.784], [6.217, 2.696, 12.024], [9.43, 0.522, 9.66], [6.108, 3.418, 13.458], [9.963, 10.041, 5.699], [0.976, 9.902, 5.18], [5.645, 8.907, 6.471], [2.952, 1.328, 8.371], [6.375, 0.791, 10.362], [2.854, 2.249, 12.142], [6.937, 5.909, 11.95], [3.867, 5.536, 11.062], [9.649, 0.448, 11.26], [7.242, 1.946, 11.057], [10.181, 7.439, 9.968], [2.338, 2.895, 5.95], [8.391, 1.197, 11.936], [3.632, 6.638, 9.895], [7.539, 5.378, 10.534], [3.351, 7.867, 7.546], [0.69, 3.065, 5.818], [9.98, 10.101, 7.321], [4.397, 5.188, 6.061], [5.203, 10.383, 9.763], [5.896, 9.113, 9.056], [5.309, 5.925, 11.73], [5.934, 4.643, 5.858], [2.359, 10.478, 5.795], [3.961, 5.355, 7.629], [3.424, 9.337, 5.373], [2.252, 0.192, 7.427], [2.692, 1.472, 5.2], [4.458, 0.77, 8.635], [8.807, 7.499, 6.519], [10.143, 7.243, 7.383], [4.354, 6.725, 5.446], [1.715, 8.691, 10.994], [9.653, 5.056, 9.044], [7.984, 2.935, 9.993], [9.003, 0.622, 8.103], [7.481, 0.161, 7.673], [2.904, 5.652, 12.341], [3.861, 4.299, 23.166], [5.011, 2.548, 23.591], [0.248, 7.8, 19.499], [2.379, 8.945, 14.68], [0.074, 2.584, 17.863], [8.471, 0.703, 19.507], [10.261, 2.558, 23.595], [1.32, 9.556, 19.913], [7.292, 0.574, 17.9], [1.281, 2.567, 19.843], [2.569, 2.556, 23.542], [6.913, 2.689, 14.646], [5.331, 4.3, 21.777], [6.021, 7.813, 17.97], [9.762, 4.633, 17.752], [5.33, 7.801, 21.774], [10.257, 9.557, 23.59], [5.419, 5.807, 17.968], [7.815, 9.556, 23.54], [7.857, 7.805, 21.583], [5.332, 0.803, 21.772], [3.441, 6.93, 17.629], [2.566, 9.553, 23.537], [6.705, 6.058, 19.903], [4.816, 5.012, 16.218], [2.61, 0.808, 21.582], [1.571, 1.626, 14.321], [2.608, 7.807, 21.578], [7.795, 10.042, 15.045], [5.008, 9.552, 23.587], [5.006, 6.05, 23.589], [3.815, 2.286, 19.342], [5.447, 1.158, 18.811], [1.196, 9.558, 22.064], [2.343, 0.776, 19.346], [7.859, 4.304, 21.585], [10.257, 6.054, 23.591], [0.444, 7.923, 17.567], [7.814, 6.058, 23.54], [10.097, 0.624, 18.175], [6.449, 2.552, 22.065], [7.208, 1.134, 15.984], [1.199, 2.558, 22.066], [9.096, 2.707, 19.359], [4.419, 8.348, 15.355], [7.861, 0.807, 21.584], [6.611, 9.779, 19.962], [7.818, 2.555, 23.542], [2.757, 4.168, 19.573], [3.858, 7.801, 23.163], [9.109, 7.805, 23.168], [7.46, 7.955, 19.491], [6.445, 6.052, 22.066], [9.112, 4.304, 23.169], [2.564, 6.057, 23.533], [3.864, 0.802, 23.166], [1.336, 5.998, 19.814], [8.321, 4.638, 19.328], [6.447, 9.553, 22.065], [0.08, 7.807, 21.778], [4.009, -0.322, 18.79], [1.894, 1.464, 17.478], [9.088, 6.581, 19.391], [5.219, 1.567, 16.762], [9.112, 0.807, 23.169], [4.179, 8.662, 17.307], [0.082, 0.81, 21.778], [2.61, 4.302, 21.58], [1.194, 6.056, 22.062], [9.11, 9.159, 19.525], [2.364, 4.177, 17.645], [0.08, 4.306, 21.776], [6.958, 4.844, 13.252], [2.128, 7.045, 14.879], [8.905, 2.19, 16.282], [0.358, 9.293, 14.948], [0.559, 9.84, 16.932], [2.506, 9.584, 16.544], [2.415, 4.677, 14.85], [4.612, 3.717, 13.888], [9.708, 9.387, 11.702], [10.252, 2.216, 14.793], [7.548, 6.682, 15.396], [0.68, 3.352, 16.061], [3.128, 2.856, 15.954], [8.805, 8.112, 14.314], [6.629, 2.272, 19.931], [8.367, 4.636, 15.646], [10.094, 6.077, 15.077], [0.794, 5.032, 13.163], [7.123, 4.631, 17.728], [4.252, 6.134, 14.345], [4.456, 4.964, 19.362], [1.207, 5.91, 16.744]]}, "run_times": ["melt and quench of 2 cells with the learned potential PET-MAD, 64 runs (166 atoms): 3,061 to 6,061 s each on 4 vCPUs (AMD EPYC, Intel Xeon).", "r²SCAN relaxation, 127 runs (166 atoms): 162 to 914 s each on 16 vCPUs (AMD EPYC, Intel Xeon).", "HSE06 single point, 4 runs (166 atoms): 492 to 948 s each on 16 vCPUs (AMD EPYC, Intel Xeon)."]}